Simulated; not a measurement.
{"formula": "FeRh5Pt4", "space_group": "P4/mmm", "property": "magnetic ground state among collinear orders", "method": {"name": "r²SCAN", "program": "dft", "known_error": "On metals of V to Ni other than oxides and halides in our tests, it told rightly whether a magnet has a net moment or is an antiferromagnet in 82 of 96, made strong magnets' net moments 14% too large on average, and gave moments to 13 of 22 that have no magnetic order. Its competing phases and elements may have used any of our builds. Put on one zero, their energies agreed within 0.13 meV per atom in nine of ten, but about one magnetic run in fifty ended in another state."}, "notes": ["The moments are spins alone, and a site's is that within a sphere whose radius is about 0.4 of its atom's shortest bond.", "A label such as Rh1 counts that element's sites, in the structure's order.", "The values with spin–orbit coupling rest on a further run, with no atom moved and the spins started along c. All the others leave it out.", "r²SCAN puts the magnetic metals Cr, Fe and Co too low in energy beside many of their compounds, so one that has been made can seem unstable, most of all where that element is among its competing phases.", "Plain r²SCAN's moments in the antiferromagnetic metals that we tested were about right where the measured ones are large, but 1 to 2 μB too high where those are about 2 μB or less. Plain r²SCAN also gives moments, small or large, to many metals that have no magnetic order."], "caution": "Some of these results are doubtful; see the notes after them.", "structure": {"cell": {"a": 2.74, "c": 18.94}, "sites": [["Fe", "1a", 0, 0, 0], ["Rh", "1d", 0.5, 0.5, 0.5], ["Rh", "2h", 0.5, 0.5, 0.0892], ["Rh", "2h", 0.5, 0.5, 0.2963], ["Pt", "2g", 0, 0, 0.1944], ["Pt", "2g", 0, 0, 0.3979]], "relaxed_in": "r²SCAN", "starting_structure": "a calculated one from the Alexandria database"}, "values": {"magnetic_order": "antiferromagnetic", "kind_of_order_is_decided_in_this_method": true, "net_moment_μB_per_formula_unit": 0.0, "site_moments_μB": {"Fe": [3.23, -3.23], "Rh1": [0.04, -0.04], "Rh2": [0.23, -0.23], "Rh3": [0.1, -0.1]}, "with_spin_orbit": {"sizes_of_spin_moments_μB": {"Fe": 3.22, "Rh": {"from": 0.02, "to": 0.23}}}, "without_it_on_the_same_k_points": {"sizes_of_spin_moments_μB": {"Fe": 3.23, "Rh": {"from": 0.04, "to": 0.25}}}, "list_of_orders": [{"order": "parallel spins on Fe with Rh3 opposed", "energy_meV_per_magnetic_atom": -37}, {"order": "spins opposed in none of the Fe–Fe pairs at 2.74 Å, none at 3.88 Å and all at 19.00 Å", "energy_meV_per_magnetic_atom": -35}, {"order": "the ground state's order (spins opposed in half of the Fe–Fe pairs at 2.74 Å, half at 3.88 Å and none at 19.00 Å)", "energy_meV_per_magnetic_atom": -22}, {"order": "spins opposed in all of the Fe–Fe pairs at 2.74 Å, none at 3.88 Å and none at 19.00 Å", "energy_meV_per_magnetic_atom": -21}, {"order": "parallel spins", "energy_meV_per_magnetic_atom": 0}]}, "ground_state": {"method": "r²SCAN", "program": "dft", "energy_above_hull_meV_per_atom": 76}, "notes_on_the_results": {"notes": ["By their coarse meshes of k-points, the list's energies can be several meV off.", "Spins are opposed in half of the Fe–Fe pairs at 2.74 Å and in half at 3.88 Å. The spins form (110) layers 1.9 Å apart, two up and two down.", "This is the lowest state found from ten collinear starts. The list's distances and energies, per Fe, are from rougher runs with fewer k-points, on the structure relaxed from parallel spins. With the two compared states relaxed and with the full k-points, this state lies 11.2 meV per Fe below the state whose large Fe spins are parallel. The list leaves out further states, from −17.3 up.", "In its magnetic order, a distortion shifts atoms by up to 0.03 Å, which is averaged out in the structure that is given."]}}